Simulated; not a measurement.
{"formula": "MgNiIn4", "space_group": "Cmcm", "property": "Bader charges", "method": {"name": "r²SCAN, with Bader's analysis of the density", "program": "our DFT code", "known_error": "In our tests on over 100 crystals, our DFT code's and VASP's mean charges of an element differed by 0.01 e in the median, and by about 0.3 e at most, in perchlorates, where our DFT code's match a calculation with all the electrons."}, "notes": ["Sites are numbered by element in the order of the structure's list, and are given only where an element's atoms differ by 0.05 e or more.", "A Bader charge is not an oxidation state: in a salt it's usually smaller, and in an alloy it also counts how the atoms share the space.", "Our own script averages the atoms' charges, and gives any maximum of the density on a bond between two like atoms of a non-metal or metalloid to those atoms.", "Electrons between the atoms, as in an electride, count as an atom's unless the density has a maximum there."], "caution": "The crystal's structure or ground state is in some doubt; see the notes after the results.", "structure": {"cell": {"a": 4.194, "b": 15.53, "c": 7.923}, "sites": [["Mg", "4c", 0, 0.3623, 0.25], ["Ni", "4c", 0, 0.7386, 0.25], ["In", "4a", 0, 0, 0], ["In", "4c", 0, 0.5667, 0.25], ["In", "8f", 0, 0.1869, 0.0519]], "relaxed_in": "r²SCAN", "starting_structure": "a guess, made by putting other elements into another crystal's structure, and relaxing or resizing it with learned potentials"}, "values": {"mean_charges_e": {"Mg": 1.5, "Ni": -0.95, "In": -0.14}, "charges_of_unlike_sites_e": {"In1": -0.21, "In2": -0.21, "In3": -0.06}, "mean_basin_volumes_Å3": {"Mg": 8.6, "Ni": 19.2, "In": 25.3}}, "ground_state": {"method": "r²SCAN", "program": "our DFT code", "energy_above_hull_meV_per_atom": 46, "magnetic_order": "none"}, "notes_on_the_results": {"notes": ["The remaining notes are on the crystal's structure and ground state.", "Another structure of this formula, one from Alexandria in space group I4/mcm, lies 11 meV per atom below the crystal."]}, "run_times": {"this_property": ["Our DFT code, r²SCAN single point with Bader charges (12 atoms, 400 k-points): 22 s on 16 vCPUs (Intel Xeon)."]}}